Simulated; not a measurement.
{"formula": "K2WO4", "space_group": "C2/m", "property": "relaxed structure and ground state", "method": {"name": "PBEsol", "program": "VASP 6.6.1", "in_general": "The crystal is relaxed with density functional theory in VASP, a plane-wave PAW code, using PBEsol, a GGA functional, with spin. DFT starts from a learned potential's guess (PET-MAD or PET-OMat) where that lies near the starting structure, and from the starting structure too where the guess goes far. A few collinear magnetic orders are tried wherever a moment survives, and the relaxation keeps the starting symmetry unless such an order lowers it. All this is at 0 K, for perfectly ordered crystals, without zero-point energy, spin–orbit coupling, a Hubbard U or long-range dispersion forces. VASP gives the energies, forces and stresses, and our own optimiser moves the atoms and the cell, with the stress corrected for the finite cutoff."}, "structure": {"cell": {"a": 12.325, "b": 6.098, "c": 7.52, "beta": 115.97}, "sites": [["K", "4i", 0.0088, 0, 0.2336], ["K", "4i", 0.344, 0, 0.2514], ["W", "4i", 0.3243, 0, 0.7735], ["O", "4i", 0.1657, 0, 0.615], ["O", "4i", 0.4122, 0, 0.6372], ["O", "8j", 0.142, 0.2609, 0.0744]], "relaxed_in": "PBEsol", "starting_structure": "a measured one from the Crystallography Open Database", "before_relaxation": {"space_group": "C2/m", "cell": {"a": 12.39, "b": 6.105, "c": 7.56, "beta": 115.96}, "sites": [["K", "4i", 0.01, 0, 0.235], ["K", "4i", 0.346, 0, 0.259], ["W", "4i", 0.3245, 0, 0.7725], ["O", "4i", 0.164, 0, 0.623], ["O", "4i", 0.416, 0, 0.649], ["O", "8j", 0.141, 0.261, 0.074]]}}, "values": {"volume_Å3_per_atom": 18.15, "density_g_per_cm3": 4.26, "formation_energy_eV_per_atom": -2.222, "band_gap_eV": 4.56, "least_direct_gap_eV": 4.76, "magnetic_order": "none"}, "measured": ["Measured at an unlisted temperature: a = 12.390 Å, b = 6.105 Å, c = 7.560 Å and β = 115.96° (Koster et al., Acta Crystallographica B 25, 1704, 1969; COD 2107025). The relaxed volume is 1.2% smaller. In the measured cell, the relaxed fractional coordinates put every atom within 0.09 Å of its measured place."], "notes_on_the_results": {"notes": ["Relaxed K₂WO₄: space group C2/m, 14 atoms in the primitive cell, 18.15 Å³ per atom, 4.26 g/cm³", "Neighbours: K1 has 8 O at 2.67 to 3.22 Å. K2 has 8 O at 2.64 to 3.23 Å. W has 4 O at 1.79 Å [WO₄ tetrahedron]. O1 has 1 W at 1.79 Å and 4 K (1 at 2.67, 1 at 2.84 and 2 at 3.23 Å). O2 has 1 W at 1.79 Å and 4 K (1 at 2.64, 1 at 2.74 and 2 at 3.22 Å). O3 has 1 W at 1.79 Å and 4 K at 2.75 to 2.92 Å. The shortest K–K distance is 3.42 Å and K–W 3.49 Å.", "Formation energy: −2.222 eV per atom, from bcc K (space group Im-3m), bcc W (space group Im-3m) and O₂ molecules.", "Magnetism: no moments survive from a start with parallel spins.", "Band gap (PBEsol): 4.56 eV, indirect, from the zone-boundary point k = (1, 0, −0.5) to Γ. The least direct gap is 4.76 eV, at Γ. Here k is in the reciprocal axes of the conventional cell."]}, "run_times": {"this_calculation": ["VASP, PBEsol single point, 2 runs (14 atoms): 46 s (3×3×3 k-mesh, spin-polarised, light settings) and 85 s (72 k-points) on 16 vCPUs (AMD EPYC).", "The learned potential PET-OMat, finite-difference Hessian to precondition DFT's relaxation (14 atoms): 13 s on 4 vCPUs (Intel Xeon).", "VASP, PBEsol relaxation (14 atoms, 3×3×3 k-mesh, 4 steps): 2.7 min on 16 vCPUs (AMD EPYC).", "VASP, PBEsol single point with band energies (14 atoms, 36 k-points, bands at 99 k-points): 2.4 min on 16 vCPUs (AMD EPYC).", "Together these used 1.9 vCPU-hours."]}}